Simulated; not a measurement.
{"formula": "BaPr2ZnO5", "space_group": "I4/mcm", "property": "large polarons", "method": {"name": "r²SCAN, by Fröhlich's model and Feynman's solution of it, from the band masses, the Born charges and the vibrations at Γ", "program": "our DFT code", "known_error": "In our tests on six simple semiconductors and halides, the electrons' coupling lay within 20% of the value that follows from measurements in five (listed by Devreese, arXiv:cond-mat/0004497) and was half of it in CuCl (whose measured phonon we took from memory), and holes, edges of d or f bands and compounds of Pb, Bi or Po weren't tested; none of those tests used our PAW files with 4f in the core."}, "notes": ["With 4f held in the core, the band edges are those of the other electrons, and the real crystal may have a 4f level between them.", "Masses are in electron masses, at the polar phonons' energy from each band edge, and α is the Fröhlich coupling. The model leaves out short-range forces, which can trap a carrier whatever its α.", "Here k is in the reciprocal vectors of the cell that is given.", "The remaining notes are on the crystal's structure and ground state.", "Pr is calculated as trivalent, with its 4f electrons held in the core, so their moment and levels are left out. Its PAW file is pslibrary's, regenerated with an added f projector that was set by agreement with VASP.", "Pr's filled 4f level can really lie above the anions' bands, and narrow the gap greatly.", "The gap in r²SCAN is usually too narrow, unless a real 4f level lies inside it."], "structure": {"cell": {"a": 6.831, "c": 11.589}, "sites": [["Ba", "4a", 0, 0, 0.25], ["Pr", "8h", 0.1724, 0.6724, 0], ["Zn", "4b", 0, 0.5, 0.25], ["O", "4c", 0, 0, 0], ["O", "16l", 0.144, 0.644, 0.3677]], "relaxed_in": "r²SCAN", "starting_structure": "a calculated one from the Open Quantum Materials Database"}, "values": {"electron_frohlich_coupling": 2.61, "electron_polaron_binding_meV": 150, "electron_polaron_mass_m_e": 1.3, "hole_frohlich_coupling": 3.37, "hole_polaron_binding_meV": 197, "hole_polaron_mass_m_e": 3.2, "mean_longitudinal_polar_phonon_meV": 56}, "ground_state": {"method": "r²SCAN", "program": "our DFT code", "energy_above_hull_meV_per_atom": 0, "magnetic_order_without_4f_moments": "none"}, "notes_on_the_results": {"notes": ["ε∞ is 4.46 and ε₀ is 24.7, and 1/ε∞ − 1/ε₀, as a mean over directions, is 0.184. The longitudinal polar modes that screen most lie between 49 and 79 meV.", "Electrons, at the zone-boundary point k = (0, 0, 1): the conductivity mass is 0.74, and α uses ⟨√m⟩² = 0.80. Summed over the polar modes, α is 2.61, and with a mean phonon of 56 meV the length √(ħ/2mω) is 9.3 Å. The polaron is bound by 150 meV, and its mass is 1.3. By direction and band, the masses run from about 0.57 to 1.8 or more, so one mass stands for them only roughly.", "Holes, at Γ: the conductivity mass is 1.4, and α uses ⟨√m⟩² = 1.3, over 2 bands. Summed over the polar modes, α is 3.37, and with a mean phonon of 56 meV the length √(ħ/2mω) is 7.1 Å. The polaron is bound by 197 meV, and its mass is 3.2. The bands' mixing, which is left out, would make the polaron heavier. By direction and band, the masses run from about 0.50 to 3.9 or more, so one mass stands for them only roughly."]}, "run_times": {"this_property": ["Our DFT code, r²SCAN DFPT Γ-point phonons, permittivity and Born charges with their ground state (18 atoms, 32 k-points, 64-point k-mesh for the field's response in a reduced basis): 4.2 min on 16 vCPUs (AMD EPYC).", "Our DFT code, r²SCAN single point with band energies, 2 runs (18 atoms, 32 k-points, bands at 49 k-points): 10 s each on 16 vCPUs (AMD EPYC).", "Together these used 73 vCPU-minutes."]}}